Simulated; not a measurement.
{"formula": "ScNiSb", "space_group": "F-43m", "property": "infrared spectrum", "method": {"name": "r²SCAN, from the harmonic vibrations at Γ and the Born charges", "program": "dft", "known_error": "In our tests of r²SCAN on 200 measured infrared and Raman lines of 41 crystals, half of the frequencies were within 1.6% and nine in ten within 7%, soft ones worst, but no intensity was compared with a measurement."}, "notes": ["By symmetry, the optical modes are 2T2, seen in both Raman and infrared spectra.", "The values leave out spin–orbit coupling."], "caution": "The crystal's structure or ground state is in some doubt; see the notes after the results.", "structure": {"cell": {"a": 6.077}, "sites": [["Sc", "4a", 0, 0, 0], ["Ni", "4c", 0.25, 0.25, 0.25], ["Sb", "4b", 0.5, 0.5, 0.5]], "relaxed_in": "r²SCAN", "starting_structure": "a calculated one from the Materials Project"}, "values": {"infrared_active_lines": 2, "strongest_line_cm-1": 244, "its_intensity_km_per_mol": 508, "total_intensity_km_per_mol": 713, "highest_polar_longitudinal_frequency_cm-1": 265, "lines": [{"frequency_cm-1": 200, "symmetry": "T2", "relative_intensity": 40, "raman_active": true, "kinetic_energy": "Ni 57%, Sb 40%", "motion": "stretches Ni–Sb"}, {"frequency_cm-1": 244, "symmetry": "T2", "relative_intensity": 100, "raman_active": true, "kinetic_energy": "Sc 77%, Ni 16%"}]}, "ground_state": {"method": "r²SCAN", "program": "dft", "energy_above_hull_meV_per_atom": 0, "magnetic_order": "none"}, "notes_on_the_results": {"notes": ["The Born charges, as means over directions and each element's atoms, are 2.15 for Sc, −2.83 for Ni and 0.68 for Sb. A flat surface's strongest phonon polariton, at which the permittivity is −1, lies at 263 cm⁻¹.", "The lines are at their harmonic, transverse frequencies. Stability away from Γ wasn't calculated. Intensities are areas, averaged over directions and for a mole of the formula as it's written. A relative one has the largest as 100. Only the main shares of the kinetic energy are given. A line with no motion named may still stretch bonds.", "The remaining notes are on the crystal's structure and ground state.", "Without spin–orbit coupling, a narrow gap in r²SCAN of a compound of Sb, Te, Hg or Tl can be too wide as well as too narrow."]}, "run_times": {"this_property": ["r²SCAN DFPT Γ-point phonons, permittivity and Born charges with their ground state (3 atoms, 7×7×7 k-mesh, 7×7×7 k-mesh for the density and further k-points of its own for the field's response): 14 s on 4 vCPUs (AMD EPYC)."]}}